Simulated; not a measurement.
{"formula": "Cs3NpO4(OH)2·3H2O", "space_group": "C2/c", "property": "spin–orbit splittings at the band edges", "method": {"name": "r²SCAN with spin–orbit coupling", "program": "dft", "known_error": "In our tests on 11 semiconductors with no atom heavier than tellurium, r²SCAN's split-off energies were typically 5% under the measured ones (in Carrier and Wei, arXiv:cond-mat/0403409), while its gaps are usually too narrow, and its spin splittings have had only one test against measurement (Sakano et al., arXiv:1205.3005)."}, "notes": ["The bands, and so the gap, were made self-consistent with spin–orbit coupling, with no atom moved.", "The crystal has an inversion, which with time reversal keeps every level twofold, so no band's spins are split.", "Coordinates of k are in the reciprocal axes of the conventional cell.", "The remaining notes are on the crystal's structure and ground state.", "Where empty 5f levels set the gap, that in r²SCAN can be far narrower than a hybrid functional's, and we haven't tested it against measurement.", "With spin–orbit coupling a gap in r²SCAN is usually too narrow, so it needn't be nearer the real one than the gap without."], "structure": {"cell": {"a": 12.582, "b": 11.5, "c": 8.035, "beta": 92.24}, "sites": [["Cs", "4e", 0, 0.0633, 0.25], ["Cs", "8f", 0.1993, 0.4089, 0.4539], ["Np", "4c", 0.25, 0.25, 0], ["O", "4e", 0, 0.5193, 0.25], ["O", "8f", 0.0715, 0.1839, 0.5817], ["O", "8f", 0.0784, 0.3436, 0.9929], ["O", "8f", 0.186, 0.1238, 0.8817], ["O", "8f", 0.2215, 0.1797, 0.2037], ["H", "8f", 0.0139, 0.2424, 0.5647], ["H", "8f", 0.0303, 0.4275, 0.838], ["H", "8f", 0.0592, 0.385, 0.0921], ["H", "8f", 0.097, 0.186, 0.6975]], "relaxed_in": "r²SCAN", "starting_structure": "a calculated one from the Materials Project"}, "values": {"r²SCAN_gap_without_the_coupling_eV": 1.93, "r²SCAN_gap_with_the_coupling_eV": 1.56, "valence_top_at": "zone-boundary point k = (0.5, 0.5, −0.5)", "conduction_bottom_at": "Γ", "valence_spin_splitting_meV": 0, "valence_spin_splitting_coefficient_α_eV_Å": 0, "conduction_spin_splitting_meV": 0, "conduction_spin_splitting_coefficient_α_eV_Å": 0}, "ground_state": {"method": "r²SCAN", "program": "dft", "energy_above_hull_meV_per_atom": 0, "magnetic_order": "none"}, "notes_on_the_results": {"notes": ["Without the coupling, the valence edge at the zone-boundary point k = (0.5, 0.5, −0.5) has three levels within 104 meV. With it, the second pair of levels there lies 53 meV lower than the first, and the third 431 meV lower. The closest fit to one threefold level has a split-off energy of 398 meV. That doesn't count as a value, since without the coupling another level lies only 65 meV beyond them, and may be among those pairs.", "Without the coupling, the conduction edge isn't a threefold level that lies clear of the other bands, so it gets no split-off energy."]}, "run_times": {"this_property": ["r²SCAN+SOC single point with band energies (42 atoms, 16 k-points, with a search for the band edges over many further k-points): 23 min on 16 vCPUs (AMD EPYC)."]}}